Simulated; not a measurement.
{"formula": "Zn2ScAsO6", "space_group": "C2/c", "property": "band gap under pressure", "method": {"name": "r²SCAN, from cells of slightly less and more volume with the shape and atoms relaxed, at 0 K", "program": "dft", "known_error": "In our tests of r²SCAN on nine mostly stiff crystals without moments, the gap's dE/d ln V was on average 1.0 eV from the measured one and its dE/dP 7 meV per GPa, though a soft crystal's error per GPa can be many times that."}, "notes": ["The remaining notes are on the crystal's structure and ground state.", "The gap in r²SCAN is typically 20 to 30% too narrow, by our tests."], "structure": {"cell": {"a": 9.405, "b": 8.926, "c": 5.298, "beta": 97.2}, "sites": [["Zn", "8f", 0.1794, 0.0943, 0.295], ["Sc", "4e", 0, 0.4072, 0.25], ["As", "4e", 0, 0.7702, 0.25], ["O", "8f", 0.1019, 0.2495, 0.0615], ["O", "8f", 0.1092, 0.3991, 0.6298], ["O", "8f", 0.1235, 0.0995, 0.6406]], "relaxed_in": "r²SCAN", "starting_structure": "a calculated one from the Alexandria database"}, "values": {"gap_slope_with_pressure_meV_per_GPa": 38.0, "gap_slope_with_log_volume_eV": -6.08, "least_direct_gap_slope_with_log_volume_eV": -6.19, "hydrostatic_bulk_modulus_GPa": 160}, "ground_state": {"method": "r²SCAN", "program": "dft", "energy_above_hull_meV_per_atom": 70, "band_gap_eV": 2.97, "magnetic_order": "none"}, "notes_on_the_results": {"notes": ["With 2% less and more volume (steps of 0.02 in ln V), and the shape and atoms relaxed, the pressure changes by +3.33 and −3.07 GPa, which is a bulk modulus of 160 GPa. Each 1% of volume changes a by 0.51%, b by 0.29% and c by 0.20%, and the angles too.", "The r²SCAN gap changes by +122 meV when squeezed and by −121 meV when stretched, so dE/d ln V is −6.08 eV and dE/dP is 38.0 meV per GPa.", "The least direct gap changes by +124 meV when squeezed and by −124 meV when stretched, so its dE/d ln V is −6.19 eV and its dE/dP is 38.7 meV per GPa."]}, "run_times": {"this_property": ["r²SCAN relaxation in a fixed cell, 7 runs (20 atoms, 180 k-points): from 15 s (2 steps) to 28 s (5 steps) on 16 vCPUs (AMD EPYC), summing to 2.5 min.", "r²SCAN single point with band energies, 3 runs (20 atoms, 48 k-points): from 8 s (bands at 51 k-points) to 10 s (bands at 58 k-points) on 16 vCPUs (AMD EPYC), summing to 27 s.", "Together these used 47 vCPU-minutes."]}}